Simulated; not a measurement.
{"material": "amorphous Zr₅₇Pd₄₃", "family": "amorphous metals", "design": {"base": "Zr", "second": "Pd", "second_percent": 43, "third": null, "third_percent": 0, "fourth": null, "fourth_percent": 0}, "nominal_atomic_percent": {"Pd": 43.0, "Zr": 57.0}, "method": "The learned potential PET-MAD-S 1.6 cooled 6 melts of about 100 atoms (starting temperature 1900 to 2100 K) at 15 to 17 K/ps, with its pressure corrected to DFT's, to 45% of their starting temperature, and then to 300 K in a few ps. r²SCAN then relaxed each glass's atoms and volume at 0 K. So fast a quench leaves more disorder than a real glass has, and the composition may really crystallise or unmix. VASP then calculated the cells in r²SCAN at one k-point, without spin. A cell counts as relaxed if no force is over 0.15 eV/Å. A learned potential proposes how the ions follow a strain, and directions in which it slides are pinned. That can leave one cell's modulus a fifth too high. The moduli are Voigt's averages, an upper bound. Neighbours are counted within the mean of their solid-angle shells, and their means are over the atoms. The mean bond length averages each kind of bond's median. In the list of neighbours alone, the pairs of Zr with any metal are instead counted up to the first minimum in each pair's radial distribution function, pooled over our metallic glasses: 3.98 Å for Pd–Zr and 4.18 Å for Zr–Zr. Those minima are broad, and cutoffs that were 0.1 Å shorter would lower the count around Zr by 2%. The longest of those pairs needn't touch. The solid-angle shells leave out a large atom's furthest neighbours, so the mean coordination number is under this list's average of 13.2, and the mean bond length is shorter than it would be over this list's pairs. Counts up to those minima weren't in the check against measurements. The formation energy is from the elements' crystals and molecules, whose runs had their own cutoff and k-meshes, with no correction.", "check_against_measurements": {"summary": "Against measurements on amorphous metals, this method's mean error, and its root-mean-square error in a change, were: density 3% high and 9% (31 cases); Young's modulus 9% low and 17% (58 cases, and 2 with no value). Over amorphous materials of all sorts, they were 1% high and 2% for 50 bond lengths, and 1% high and 13% for 53 coordination numbers. No formation energy or thermal conductivity was compared. Magnetisations were compared almost only for alloys rich in Fe, Co and Ni. The spins start parallel, so a dilute alloy can keep a moment here and really be no ferromagnet, as Co₄₅Y₅₅ did, with 0.12 T.", "properties": {"density": {"bar": "missed, with an error in a change of 9%, against a bar of 5.5% and 80% for predicting no change", "least_change_taken_as_resolved": "10%"}, "Young's modulus": {"bar": "missed, with an error in a change of 17% (20% among films), against a bar of 11% and 81% for predicting no change", "least_change_taken_as_resolved": "22%"}}}, "density_g_per_cm3": {"mean": 8.322, "standard_error": 0.009, "cells": 6}, "youngs_modulus_gpa": null, "mean_coordination": {"mean": 12.223, "standard_error": 0.043, "cells": 6}, "mean_bond_length_angstrom": {"mean": 3.031, "standard_error": 0.005, "cells": 6}, "formation_energy_ev_per_atom": {"mean": -0.494, "standard_error": 0.003, "cells": 6}, "reuss_lower_bound_on_youngs_modulus_gpa": null, "neighbours": {"Pd": {"Pd": {"number": 3.24, "median_distance_angstrom": 2.888}, "Zr": {"number": 8.019, "median_distance_angstrom": 2.896}}, "Zr": {"Pd": {"number": 6.05, "median_distance_angstrom": 2.896}, "Zr": {"number": 8.696, "median_distance_angstrom": 3.345}}}, "notes_on_the_results": {"why_null": "Values of youngs_modulus_gpa and reuss_lower_bound_on_youngs_modulus_gpa that aren't known to be sound are left out."}, "run_times": ["melt and quench on the learned potential PET-MAD-S 1.6 (with VASP's single points, to correct its pressure), 6 runs (100 atoms): 6,042 to 9,393 s each on 4 vCPUs (AMD EPYC).", "r²SCAN relaxation in VASP, 6 runs (100 atoms): 1,023 to 5,816 s each on 16 vCPUs (AMD EPYC, Intel Xeon).", "r²SCAN elastic constants in VASP, 6 runs (100 atoms): 1,631 to 2,399 s each on 16 vCPUs (AMD EPYC, Intel Xeon)."]}